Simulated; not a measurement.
{"formula": "Ca4CuAuN2", "space_group": "Amm2", "property": "relaxed structure and formation energy", "method": {"name": "r²SCAN", "program": "dft", "known_error": "On compounds other than oxides and halides in our tests, it missed measured formation enthalpies by 0.06 eV per atom and volumes by 1.6% on average. Its competing phases and elements may have used any of our builds. Put on one zero, their energies agreed within 0.13 meV per atom in nine of ten, but about one magnetic run in fifty ended in another state."}, "notes": ["A learned potential took the relaxation's first steps, and DFT finished it. No distortion of lower symmetry was looked for, except any that an order of spins or orbitals brings, so the crystal may be unstable against one.", "The values with spin–orbit coupling rest on a further run, with no atom moved. All the others leave it out.", "The hull is built from a list of measured and predicted phases of these elements, in the same method. Most of those were relaxed by a learned potential and then loosely by DFT, which in a few left the potential's cell as it was.", "In our tests the cohesive energies of 22 transition metals missed by 0.4 eV per atom on average, and a compound carries its elements' errors in proportion.", "A label such as Ca1 counts that element's sites, in the structure's order.", "The formation energy is relative to fcc Ca, fcc Cu, fcc Au and N₂ molecules.", "Our list of phases has no other structure of this formula, so none was compared."], "caution": "Some of these results are doubtful; see the notes after them.", "values": {"formation_energy_eV_per_atom": -0.753, "energy_above_hull_meV_per_atom": 56, "cohesive_energy_eV_per_atom": 3.91, "band_gap_eV": 0.0, "states_at_fermi_level_per_eV_per_atom": 0.08, "unenhanced_sommerfeld_coefficient_mJ_per_K2_per_mol_of_atoms": 0.19, "density_g_per_cm3": 4.81, "volume_Å3_per_atom": 19.38, "magnetic_order": "none", "formation_energy_with_spin_orbit_eV_per_atom": -0.749, "band_gap_with_spin_orbit_eV": 0.0, "states_at_fermi_level_with_spin_orbit_per_eV_per_atom": 0.08, "dimensions_of_bonding": 3, "is_polar": true, "nearest_neighbours_Å": {"Ca–N": 2.39, "Cu–Au": 2.66}, "neighbours": {"Ca1": "4 N (2 at 2.43 and 2 at 2.44 Å), 5 Ca (4 at 3.23 and 1 at 3.26 Å) and 1 Cu at 3.34 Å", "Ca2": "2 N at 2.40 Å (96° apart), 2 Cu at 3.02 Å, 4 Au at 3.26 Å and 1 Ca at 3.26 Å", "Ca3": "2 N at 2.39 Å (96° apart), 2 Au at 3.04 Å, 1 Ca at 3.25 Å and 4 Cu at 3.27 Å", "Ca4": "4 N at 2.44 Å, 5 Ca (4 at 3.23 and 1 at 3.25 Å) and 1 Au at 3.33 Å", "Cu": "2 Au at 2.66 Å (129° apart) and 7 Ca (2 at 3.02, 4 at 3.27 and 1 at 3.34 Å)", "Au": "2 Cu at 2.66 Å (129° apart) and 7 Ca (2 at 3.04, 4 at 3.26 and 1 at 3.33 Å)", "N1 and N2": "6 Ca at 2.39 to 2.44 Å [NCa₆ octahedron, angles 83 to 97°]"}, "shortest_distances_of_other_pairs_Å": {"Cu–Cu": 3.56, "Au–Au": 3.56}, "lowest_mixture_of_other_formulas": [{"formula": "Ca3N2", "space_group": "Ia-3", "share_of_atoms": 0.625, "formation_energy_eV_per_atom": -0.953, "structure_is_from": "the Materials Project"}, {"formula": "CaAu", "space_group": "P2_1/m", "share_of_atoms": 0.25, "formation_energy_eV_per_atom": -0.853, "structure_is_by_analogy": true}, {"formula": "Cu", "share_of_atoms": 0.125}], "energy_above_that_mixture_meV_per_atom": 56}, "structure": {"cell": {"a": 4.809, "b": 3.563, "c": 18.093}, "sites": [["Ca", "2a", 0, 0, 0], ["Ca", "2a", 0, 0, 0.1804], ["Ca", "2b", 0.5, 0, 0.388], ["Ca", "2b", 0.5, 0, 0.5678], ["Cu", "2a", 0, 0, 0.8152], ["Au", "2b", 0.5, 0, 0.7517], ["N", "2a", 0, 0, 0.5916], ["N", "2b", 0.5, 0, 0.976]], "relaxed_in": "r²SCAN", "before_relaxation": {"source": "a calculated one from the Open Quantum Materials Database", "space_group": "Amm2", "cell": {"a": 4.853, "b": 3.563, "c": 18.047}, "sites": [["Ca", "2a", 0, 0, 0], ["Ca", "2a", 0, 0, 0.1819], ["Ca", "2b", 0.5, 0, 0.3884], ["Ca", "2b", 0.5, 0, 0.5693], ["Cu", "2a", 0, 0, 0.8199], ["Au", "2b", 0.5, 0, 0.7505], ["N", "2a", 0, 0, 0.5923], ["N", "2b", 0.5, 0, 0.9768]]}}, "notes_on_the_results": {"notes": ["The states at the Fermi level are averaged over about 0.1 eV. Its bands overlap so little that this average may be what gives it most of them, so they and the Sommerfeld coefficient are only rough.", "Through their 4 N, Ca1 and Ca4 each share edges with 5 Ca, and corners with 10 Ca (Ca–N–Ca 94 to 179°). Through their 2 N, Ca2 and Ca3 each share an edge with 1 Ca, and corners with 8 Ca (Ca–N–Ca 96 to 179°). That count leaves out Cu and Au.", "No moments survive from a start with parallel spins.", "It has no gap, as the valence and conduction bands overlap, by at least 0.14 eV.", "With spin–orbit coupling it has no gap, as the valence and conduction bands overlap by at least 0.13 eV. Without it there is none, as they overlap by at least 0.14 eV. The two overlaps come from different k-points, so a change in them needn't all be the coupling's.", "Its bands, in r²SCAN, touch or overlap only slightly, and that functional can close a real gap."]}, "run_times": {"relaxation_and_ground_state": ["The learned potential PET-MAD, first guess at the structure, which DFT may not use (8 atoms): 10 s on 4 vCPUs (AMD EPYC).", "r²SCAN single point, 4 runs (8 atoms): from 15 s (200 k-points, light settings) to 31 s (560 k-points) on 4 vCPUs (AMD EPYC), summing to 98 s.", "r²SCAN relaxation (8 atoms, 120 k-points, 4 steps): 24 s on 4 vCPUs (AMD EPYC).", "r²SCAN relaxation (8 atoms, 336 k-points, 3 steps): 13 s on 16 vCPUs (AMD EPYC).", "r²SCAN single point with band energies, 2 runs (8 atoms, 336 k-points): 14 s (bands at 266 k-points) and 20 s (bands at 764 k-points) on 16 vCPUs (AMD EPYC).", "r²SCAN single point with band energies, 2 runs (8 atoms, 336 k-points, bands at 30 k-points): 27 to 31 s each on 4 vCPUs (AMD EPYC).", "r²SCAN single point with density of states (8 atoms, 120 k-points, 960-point k-mesh for the density of states): 43 s on 4 vCPUs (AMD EPYC).", "r²SCAN+SOC single point with density of states (8 atoms, 120 k-points, 960-point k-mesh for the density of states): 97 s on 16 vCPUs (AMD EPYC).", "r²SCAN+SOC single point with band energies (8 atoms, 120 k-points, bands at 14 k-points): 13 s on 16 vCPUs (AMD EPYC).", "Together these used 57 vCPU-minutes."]}}